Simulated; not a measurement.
{"formula": "MgO", "space_group": "Fm-3m", "property": "relaxed structure and ground state", "method": {"name": "rev-vdW-DF2", "program": "VASP 6.6.1", "in_general": "The crystal is relaxed with density functional theory in VASP, a plane-wave PAW code, using rev-vdW-DF2, a nonlocal van der Waals functional, with spin. DFT starts from a learned potential's guess (PET-MAD or PET-OMat) where that lies near the starting structure, and from the starting structure too where the guess goes far. A few collinear magnetic orders are tried wherever a moment survives, and the relaxation keeps the starting symmetry unless such an order lowers it. All this is at 0 K, for perfectly ordered crystals, without zero-point energy, spin–orbit coupling or a Hubbard U. VASP gives the energies, forces and stresses, and our own optimiser moves the atoms and the cell, with the stress corrected for the finite cutoff."}, "structure": {"cell": {"a": 4.231}, "sites": [["Mg", "4a", 0, 0, 0], ["O", "4b", 0.5, 0.5, 0.5]], "relaxed_in": "rev-vdW-DF2", "starting_structure": "a measured one from the Crystallography Open Database", "before_relaxation": {"space_group": "Fm-3m", "cell": {"a": 4.212}, "sites": [["Mg", "4a", 0, 0, 0], ["O", "4b", 0.5, 0.5, 0.5]]}}, "values": {"volume_Å3_per_atom": 9.47, "density_g_per_cm3": 3.53, "formation_energy_eV_per_atom": -2.895, "band_gap_eV": 4.69, "least_direct_gap_eV": 4.69, "magnetic_order": "none"}, "measured": ["Measured at 298 K: a = 4.212 Å (Fiquet et al., Physics and Chemistry of Minerals, 1999; COD 9006768). The relaxed volume is 1.4% larger."], "notes_on_the_results": {"notes": ["Relaxed MgO: space group Fm-3m, 2 atoms in the primitive cell, 9.47 Å³ per atom, 3.53 g/cm³", "Neighbours: Mg has 6 O at 2.12 Å [MgO₆ octahedron]. O has 6 Mg at 2.12 Å. The shortest Mg–Mg distance is 2.99 Å.", "Formation energy: −2.895 eV per atom, from hcp Mg (space group P6_3/mmc) and O₂ molecules.", "Magnetism: no moments survive from a start with parallel spins.", "Band gap (rev-vdW-DF2): 4.69 eV, direct, at Γ."]}, "run_times": {"this_calculation": ["VASP, rev-vdW-DF2 single point, 2 runs (2 atoms): 8 s (6×6×6 k-mesh, spin-polarised, light settings) and 12 s (10×10×10 k-mesh) on 16 vCPUs (AMD EPYC).", "The learned potential PET-OMat, finite-difference Hessian to precondition DFT's relaxation (2 atoms): 10 s on 4 vCPUs (AMD EPYC).", "VASP, rev-vdW-DF2 relaxation (2 atoms, 6×6×6 k-mesh, 3 steps): 17 s on 16 vCPUs (AMD EPYC).", "VASP, rev-vdW-DF2 single point with band energies (2 atoms, 8×8×8 k-mesh, bands at 110 k-points): 39 s on 16 vCPUs (AMD EPYC).", "Together these used 21 vCPU-minutes."]}}